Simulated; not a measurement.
{"formula": "Nd5As2O10Cl", "space_group": "C2/m", "property": "orbital make-up of the electronic states", "method": {"name": "r²SCAN, with Löwdin's projections of the states", "program": "our DFT code", "known_error": "In our tests on 61 crystals, our DFT code and VASP agreed within 0.05 eV on a centre and 1 point on a share nine times in ten, but another choice of orbitals often changes a share by 10 to 60% of itself, and typically moves a centre by 0.1 eV, or by 0.3 for an early metal's d and 0.7 for a metal's p."}, "notes": ["Our DFT code projects the states on free atoms' orbitals, made orthogonal by Löwdin's method, and our own script averages over energy, so counts and shares are approximate.", "A shell's centre is the mean energy of the middle 80% of its filled states, over all its element's atoms, and its marks are the means around their 10% and 90% points. Its count includes its share of the bonds, so a formally empty shell has one too.", "What a shell has below the lowest energy that is counted, as in the 2s bands of N, O and F, is left out, so its count can be short.", "Energies are from the valence-band top, and states are counted down to −12 eV, or −17 for As 4s. A shell may have gaps between its marks, so its centre is a mean and needn't be a level. Weight in a distant band can pull a mark far out, and the centre too.", "The shares of the highest filled and the lowest empty state are means over any states that are degenerate with them. Those within 0.3 eV can differ, since a flatter band nearby can outweigh that state.", "The rest of the states lies in shells that aren't named, such as most elements' outer s, or in no orbital, as between the atoms. Most metals' empty p shells aren't projected on, so their neighbours' counts and shares take in part of that weight.", "The d shell of Nd is wide enough to take in part of the neighbours' states, so its weight in the filled states can be too high.", "The remaining notes are on the crystal's structure and ground state.", "Nd is calculated as trivalent, with its 4f electrons held in the core, so their moment and levels are left out. Its PAW file is pslibrary's, regenerated with an added f projector that was set by agreement with VASP.", "The gap in r²SCAN is usually too narrow, but the 4f levels that are left out, above all Pr's and Tb's, can really lie inside a wide gap, and make the real one narrower still."], "values": {"filled_shells": {"Nd 5d": {"electrons_per_atom": 1.2, "centre_eV": -2.72, "lower_mark_eV": -4.7, "upper_mark_eV": -1.4}, "As 4s": {"electrons_per_atom": 1.3, "centre_eV": -6.8, "lower_mark_eV": -9.2, "upper_mark_eV": -0.2}, "As 4p": {"electrons_per_atom": 1.8, "centre_eV": -3.83, "lower_mark_eV": -5.2, "upper_mark_eV": -0.2}, "O 2p": {"electrons_per_atom": 4.9, "centre_eV": -2.42, "lower_mark_eV": -4.9, "upper_mark_eV": -0.9}, "Cl 3p": {"electrons_per_atom": 5.5, "centre_eV": -2.22, "lower_mark_eV": -3.3, "upper_mark_eV": -1.0}}, "shares_within_0.3_eV_of_the_valence_band_top_percent": {"O 2p": 47, "As 4p": 17, "As 4s": 17, "Cl 3p": 12, "Nd 5d": 4, "the rest": 4}, "shares_within_0.3_eV_of_the_conduction_band_bottom_percent": {"Nd 5d": 61, "As 4p": 15, "O 2p": 14, "As 4s": 2, "the rest": 8}, "shares_of_the_highest_filled_state_percent": {"O 2p": 52, "As 4s": 16, "As 4p": 15, "Cl 3p": 11, "Nd 5d": 3, "the rest": 3}, "shares_of_the_lowest_empty_state_percent": {"Nd 5d": 72, "O 2p": 13, "As 4p": 7, "As 4s": 3, "the rest": 5}}, "structure": {"cell": {"a": 12.483, "b": 5.695, "c": 9.069, "beta": 116.65}, "sites": [["Nd", "2a", 0, 0, 0], ["Nd", "4i", 0.2525, 0, 0.8703], ["Nd", "4i", 0.5015, 0, 0.2936], ["As", "4i", 0.2159, 0, 0.3911], ["O", "4i", 0.3587, 0, 0.3962], ["O", "8j", 0.1199, 0.2536, 0.9153], ["O", "8j", 0.1424, 0.2333, 0.2474], ["Cl", "2c", 0, 0, 0.5]], "relaxed_in": "r²SCAN", "starting_structure": "a calculated one from the Materials Project"}, "ground_state": {"method": "r²SCAN", "program": "our DFT code", "energy_above_hull_meV_per_atom": 0, "magnetic_order_without_4f_moments": "none"}, "run_times": {"this_property": ["Our DFT code, r²SCAN single point with density of states (18 atoms, 6×6×6 k-mesh, 12×12×12 k-mesh for the density of states): 94 s on 16 vCPUs (AMD EPYC)."]}}